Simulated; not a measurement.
{"formula": "IrSbS", "space_group": "Pbca", "property": "refractive index and optical absorption", "method": {"name": "r²SCAN by independent particles, moved to HSE06's gap, without excitons, local fields, phonons or spin–orbit coupling", "program": "dft", "known_error": "In our tests on 54 crystals with direct gaps over 1.2 eV, it missed the refractive index measured below the gap by 3% on average, while Abbe numbers were about a quarter too high, and absorption near the edge was often only half the measured."}, "notes": ["If p, d or f levels of Ir and Sb form a band edge, spin–orbit coupling mixes them, which can brighten a weak or forbidden transition, though not one that parity forbids.", "The onsets share the error of HSE06's gap. In our tests on nine compounds of Pd, Pt or Ir without moments, none an oxide, fluoride or chloride, HSE06 missed the measured gap by 0.3 eV on average, either way.", "The remaining notes are on the crystal's structure and ground state.", "The gap in r²SCAN is typically 20 to 30% too narrow, by our tests."], "values": {"refractive_index_at_long_wavelengths": 3.58, "electronic_permittivity": 12.8, "refractive_index_at_589_nm": 4.13, "refractive_index_at_589_nm_by_polarisation": {"along a": 4.2, "along b": 4.1, "along c": 4.1}, "birefringence_at_long_wavelengths": 0.036, "birefringence_at_589_nm": 0.102, "abbe_number": null, "onset_of_direct_absorption_at_1_per_μm_eV": 2.4, "onset_above_band_gap_eV": 0.31, "onset_of_direct_absorption_at_10_per_μm_eV": 2.53, "direct_absorption_at_589_nm_per_μm": 0, "efficiency_of_an_ideal_solar_cell_0.5_μm_thick_by_direct_absorption_percent": 12.6}, "structure": {"cell": {"a": 6.074, "b": 6.159, "c": 12.189}, "sites": [["Ir", "8c", 0.0102, 0.1755, 0.1202], ["Sb", "8c", 0.118, 0.061, 0.3203], ["S", "8c", 0.1226, 0.6905, 0.5675]], "relaxed_in": "r²SCAN", "starting_structure": "a guess, made by putting other elements into another crystal's structure, and relaxing or resizing it with learned potentials"}, "ground_state": {"method": "r²SCAN", "program": "dft", "energy_above_hull_meV_per_atom": 0, "magnetic_order": "none"}, "notes_on_the_results": {"notes": ["Every transition is moved up by 0.66 eV, which makes the least direct gap 2.17 eV, as in HSE06. The band gap in HSE06 is 2.09 eV, and without phonons nothing is absorbed between the two.", "The transition across r²SCAN's least direct gap, at Γ, is forbidden or nearly so: its Kane energy 2|p|²/m is under 0.01 eV. The first transition at that point whose mean Kane energy is 1 eV or more lies 1.12 eV higher.", "The polarisations' onsets lie close together: their spread, from where one reaches 1 per μm to where all do, is 0.07 eV.", "Up to 9 eV, the mean ε₂, smoothed by 0.1 eV, has a peak of 19 at 4.1 eV.", "The mean index rises by 0.8567 from 656 to 486 nm, for an Abbe number of 3.7, which doesn't count, since the crystal absorbs at or near those wavelengths.", "Sunlight (AM1.5G) offers 12.7 mA/cm² above the band gap of 2.09 eV, of which a film 500 nm thick on a mirror, with no reflection at its front, absorbs 7.7 by direct transitions. With only the radiative loss of a perfect absorber with that gap, a film's efficiency would be 12.6%."]}, "run_times": {"this_property": ["HSE06 single point with band energies (24 atoms, 75 k-points, bands at 12 k-points): 3.3 min on 32 vCPUs (Intel Xeon).", "r²SCAN single point with independent-particle optics (24 atoms, 48 k-points, 24-point k-mesh for the optics, 281 bands, k·p interpolation between the k-points): 3.3 min on 4 vCPUs (Intel Xeon).", "r²SCAN single point with independent-particle optics (24 atoms, 48 k-points, 1 k-point for the optics, 78 empty bands): 64 s on 4 vCPUs (Intel Xeon).", "Together these used 2.1 vCPU-hours."]}}